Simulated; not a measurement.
{"formula": "NaYbP2O7", "space_group": "P2_1/c", "property": "orbital make-up of the electronic states", "method": {"name": "r²SCAN, with Löwdin's projections of the states", "program": "our DFT code", "known_error": "In our tests on 61 crystals, our DFT code and VASP agreed within 0.05 eV on a centre and 1 point on a share nine times in ten, but another choice of orbitals often changes a share by 10 to 60% of itself, and typically moves a centre by 0.1 eV, or by 0.3 for an early metal's d and 0.7 for a metal's p."}, "notes": ["Our DFT code projects the states on free atoms' orbitals, made orthogonal by Löwdin's method, and our own script averages over energy, so counts and shares are approximate.", "A shell's centre is the mean energy of the middle 80% of its filled states, over all its element's atoms, and its marks are the means around their 10% and 90% points. Its count includes its share of the bonds, so a formally empty shell has one too.", "What a shell has below the lowest energy that is counted, as in the 2s bands of N, O and F, is left out, so its count can be short.", "Energies are from the valence-band top, and states are counted down to −12 eV. A shell may have gaps between its marks, so its centre is a mean and needn't be a level. Weight in a distant band can pull a mark far out, and the centre too.", "The shares of the highest filled and the lowest empty state are means over any states that are degenerate with them. Those within 0.3 eV can differ, since a flatter band nearby can outweigh that state.", "The rest of the states lies in shells that aren't named, such as most elements' outer s, or in no orbital, as between the atoms. Most metals' empty p shells aren't projected on, so their neighbours' counts and shares take in part of that weight.", "The d shell of Yb is wide enough to take in part of the neighbours' states, so its weight in the filled states can be too high.", "These states are calculated without spin–orbit coupling, which would split Yb 4f.", "The remaining notes are on the crystal's structure and ground state.", "r²SCAN binds trivalent Yb too weakly, by about 0.6 eV for each Yb atom beyond its usual error, and divalent YbCl₂ by 0.4, in our tests against measurement. It also puts Yb's filled 4f levels too high, which narrows the gap of a compound of divalent Yb or closes it.", "Beside the open 4f shell of trivalent Ce, Eu or Yb, the gap in r²SCAN usually opens at the 4f levels, and was 4 to 8 times too narrow in our tests on five oxides.", "With spin–orbit coupling a gap in r²SCAN is usually too narrow, so it needn't be nearer the real one than the gap without.", "r²SCAN can choose the wrong magnetic order, or give one to a crystal that really has none."], "caution": "The crystal's structure or ground state is in some doubt; see the notes after the results.", "values": {"filled_shells": {"Yb 5d": {"electrons_per_atom": 1.1, "centre_eV": -3.63, "lower_mark_eV": -6.4, "upper_mark_eV": -1.2}, "Yb 4f": {"electrons_per_atom": 13.0, "centre_eV": -1.19, "lower_mark_eV": -2.3, "upper_mark_eV": -0.2}, "P 3p": {"electrons_per_atom": 1.1, "centre_eV": -5.26, "lower_mark_eV": -8.3, "upper_mark_eV": -2.7}, "O 2p": {"electrons_per_atom": 5.0, "centre_eV": -2.85, "lower_mark_eV": -6.3, "upper_mark_eV": -0.7}}, "shares_within_0.3_eV_of_the_valence_band_top_percent": {"Yb 4f": 85, "O 2p": 14, "the rest": 1}, "shares_within_0.3_eV_of_the_conduction_band_bottom_percent": {"Yb 4f": 93, "O 2p": 6, "the rest": 1}, "shares_of_the_highest_filled_state_percent": {"Yb 4f": 69, "O 2p": 30, "the rest": 1}, "shares_of_the_lowest_empty_state_percent": {"Yb 4f": 95, "O 2p": 4, "the rest": 1}, "other_spins_edge_below_the_valence_band_top_eV": 0.37, "other_spins_edge_above_the_conduction_band_bottom_eV": 4.77, "top_and_bottom_have_opposite_spins": false}, "structure": {"cell": {"a": 9.04, "b": 5.336, "c": 13.922, "beta": 116.39}, "sites": [["Na", "4e", 0.0548, 0.225, 0.1939], ["Yb", "4e", 0.2456, 0.237, 0.9766], ["P", "4e", 0.188, 0.7177, 0.118], ["P", "4e", 0.3168, 0.7497, 0.8467], ["O", "4e", 0.0285, 0.7019, 0.621], ["O", "4e", 0.1893, 0.063, 0.5976], ["O", "4e", 0.2098, 0.5336, 0.8528], ["O", "4e", 0.2311, 0.6289, 0.543], ["O", "4e", 0.2297, 0.5016, 0.3397], ["O", "4e", 0.3314, 0.7208, 0.7362], ["O", "4e", 0.4912, 0.738, 0.9336]], "relaxed_in": "r²SCAN", "starting_structure": "a measured one from the Crystallography Open Database"}, "ground_state": {"method": "r²SCAN", "program": "our DFT code", "energy_above_hull_meV_per_atom": 4, "magnetic_order": "ferromagnetic", "kind_of_order_is_decided_in_this_method": false}, "notes_on_the_results": {"notes": ["The remaining notes are on the crystal's structure and ground state.", "The magnetic order is undecided, since the lowest states are too close to rank with confidence.", "The gap depends on the order: in r²SCAN and on the same k-points, another state, with opposed spins and no net moment, has a gap that is 0.06 eV wider.", "The ground state's band edges weren't searched for again with spin–orbit coupling, so its gap with that may be too wide."]}, "run_times": {"this_property": ["Our DFT code, r²SCAN single point with density of states (44 atoms, 45 k-points, 385-point k-mesh for the density of states, spin-polarised): 8.2 min on 16 vCPUs (AMD EPYC)."]}}